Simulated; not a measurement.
{"formula": "Sn3W(PO4)6", "space_group": "R3", "property": "phonon spectrum", "method": {"name": "harmonic phonons by finite displacements in r²SCAN", "program": "The DFT code for the forces and phonopy 4.13 for the interpolation, with our own scripts for the force constants and sums", "known_error": "In our tests of r²SCAN on insulators without moments, the highest optical frequency at Γ, without any longitudinal shift, was typically 1.3% from the measured one (91 crystals) and the entropy at 298 K 1.2% (62), with nine in ten within about 6 and 4%, but one soft polar mode was 30% too low."}, "notes": ["The force constants are from frozen waves at 4 distinct wavevectors, on a superlattice that is at least 17 Å across.", "The LO–TO splitting is from Born charges and ε∞ found by perturbation theory with r²SCAN.", "The optical frequencies at Γ are without the shift of the longitudinal modes.", "The sums over the modes are given whether or not the crystal survives to each temperature, and leave out anharmonicity and thermal expansion.", "An instability between the calculated wavevectors could be missed, as could a weak one to a uniform strain.", "The Debye temperature is that of a Debye spectrum with the same mean frequency, and can lie far from the usual one, which rests on the sound waves.", "The dispersion's lines are in the reciprocal axes of the conventional cell, and run from Γ up to the wave that doubles the primitive cell. A point with * is interpolated, which is least sure for the lowest branches, and can make a real mode imaginary. At ζ = 0 the longitudinal modes have their shift for that direction. Only the lowest and the highest modes are listed, and … stands for the rest.", "Wavevectors q are in the reciprocal axes of the conventional cell.", "The values leave out spin–orbit coupling.", "The remaining notes are on the crystal's structure and ground state.", "In a wide-gap oxide of Ti, V, Nb, Ta, Mo or W, the gap in r²SCAN is typically 0 to 15% below the measured edge of absorption, by our tests.", "With spin–orbit coupling a gap in r²SCAN is usually too narrow, so it needn't be nearer the real one than the gap without."], "values": {"has_imaginary_modes": false, "highest_frequency_cm-1": 1289, "optical_frequencies_at_gamma_cm-1": [63, 63, 103, 103, 109, 120, 120, 132, 133, 133, 138, 153, 153, 158, 159, 163, 163, 176, 193, 193, 195, 202, 202, 217, 232, 239, 239, 252, 255, 255, 264, 290, 290, 303, 306, 306, 327, 327, 335, 347, 347, 352, 364, 372, 372, 386, 386, 412, 412, 425, 425, 425, 438, 441, 451, 451, 464, 536, 536, 551, 554, 554, 564, 572, 572, 574, 588, 588, 588, 623, 629, 629, 648, 648, 659, 872, 872, 893, 906, 906, 1058, 1058, 1073, 1073, 1073, 1091, 1091, 1095, 1119, 1119, 1127, 1131, 1131, 1153, 1160, 1160, 1166, 1238, 1280], "highest_longitudinal_frequency_at_gamma_cm-1": 1289, "frequencies_at_zone_boundary_cm-1": {"q = (1/2, 0, 1/2)": [48, 60, 64, 74, 79, 87, 91, 103, 108, 114, 121, 125, 130, 136, 144, 153, 158, 162, 167, 187, 187, 193, 200, 204, 207, 209, 220, 224, 227, 233, 234, 250, 253, 269, 277, 285, 311, 324, 325, 327, 329, 336, 340, 352, 358, 364, 372, 378, 391, 402, 407, 412, 422, 427, 429, 434, 443, 449, 451, 464, 543, 546, 549, 557, 560, 565, 570, 574, 578, 580, 583, 587, 632, 634, 636, 642, 646, 658, 869, 880, 906, 918, 936, 1058, 1063, 1069, 1072, 1080, 1088, 1093, 1104, 1117, 1121, 1124, 1133, 1148, 1150, 1158, 1170, 1222, 1254, 1277], "q = (0, 1/2, 1)": [55, 63, 68, 74, 83, 88, 97, 99, 105, 109, 112, 115, 119, 127, 136, 140, 156, 165, 170, 182, 183, 198, 200, 202, 205, 211, 219, 232, 240, 241, 242, 259, 265, 269, 285, 292, 303, 309, 320, 330, 331, 339, 347, 349, 356, 364, 368, 375, 392, 398, 404, 408, 421, 425, 433, 434, 440, 449, 452, 463, 537, 545, 550, 556, 562, 568, 570, 572, 581, 583, 587, 588, 629, 632, 640, 642, 646, 655, 880, 885, 898, 907, 939, 1057, 1065, 1071, 1076, 1077, 1083, 1094, 1100, 1111, 1124, 1131, 1132, 1148, 1152, 1161, 1167, 1220, 1252, 1277], "q = (0, 0, 3/2)": [66, 68, 68, 82, 82, 93, 93, 95, 111, 111, 116, 125, 125, 139, 149, 149, 153, 170, 170, 178, 181, 197, 197, 204, 207, 207, 213, 219, 219, 227, 252, 255, 255, 284, 285, 285, 311, 320, 320, 328, 331, 331, 339, 339, 360, 362, 362, 395, 395, 398, 406, 406, 430, 430, 430, 437, 448, 448, 448, 466, 547, 547, 553, 553, 558, 562, 571, 571, 580, 581, 581, 581, 636, 636, 643, 643, 646, 650, 866, 866, 911, 911, 958, 1058, 1058, 1072, 1072, 1087, 1094, 1094, 1096, 1120, 1120, 1126, 1130, 1130, 1158, 1158, 1162, 1222, 1252, 1285]}, "dispersion_cm-1": {"(ζ, 0, 0)": {"ζ = 0": [0, 0, 0, 63, 64, 103, 104, 109, 120, 120, 132, 133, 133, 138, 153, 153, 157, 159, "…", 1160, 1166, 1236, 1238, 1280], "ζ = 3/4*": [46, 56, 66, 75, 82, 91, 94, 102, 111, 114, 119, 123, 129, 140, 142, "…", 1157, 1166, 1220, 1252, 1281], "ζ = 3/2": [55, 63, 67, 74, 83, 88, 97, 99, 105, 109, 112, 115, 119, 127, 136, "…", 1161, 1167, 1220, 1252, 1277]}, "(ζ, ζ, 0)": {"ζ = 0": [0, 0, 0, 63, 64, 103, 104, 109, 120, 120, 132, 133, 133, 138, 153, 153, 157, 159, "…", 1160, 1166, 1236, 1238, 1280], "ζ = 1/3*": [51, 58, 66, 75, 81, 86, 88, 98, 101, 108, 115, 121, 130, 134, 143, "…", 1156, 1170, 1222, 1253, 1276], "ζ = 1/2": [55, 63, 67, 74, 83, 88, 97, 99, 105, 109, 112, 115, 119, 127, 136, "…", 1161, 1167, 1220, 1252, 1277]}, "(0, 0, ζ)": {"ζ = 0": [0, 0, 0, 63, 63, 103, 103, 109, 120, 120, 132, 133, 133, 139, 153, 153, 158, 163, 163, 165, 176, 193, 193, 195, "…", 1160, 1160, 1164, 1212, 1249, 1289], "ζ = 3/4*": [37, 37, 38, 71, 80, 90, 102, 108, 117, 118, 126, 130, 133, 139, 145, "…", 1161, 1163, 1216, 1251, 1287], "ζ = 3/2": [66, 68, 68, 82, 82, 93, 93, 95, 111, 111, 116, 125, 125, 139, 149, 149, 153, 170, 170, 178, 181, 197, 197, "…", 1158, 1158, 1162, 1222, 1251, 1285]}}, "density_of_states": {"bin_width_cm-1": 100, "percent_of_modes": [7, 15, 13, 13, 10, 12, 6, 0, 3, 2, 7, 9, 3]}, "mean_frequency_cm-1": 509, "mean_frequency_by_element_cm-1": {"Sn": 216, "W": 215, "P": 653, "O": 521}, "debye_temperature_of_the_mean_frequency_K": 976, "widest_gap_cm-1": 207, "branch_groups": [{"branches": 36, "range_cm-1": [0, 292], "kinetic_energy_percent": {"O": 64, "Sn": 19, "P": 10}}, {"branches": 23, "range_cm-1": [302, 454], "kinetic_energy_percent": {"O": 86}}, {"branches": 1, "range_cm-1": [463, 467], "kinetic_energy_percent": {"O": 91}}, {"branches": 12, "range_cm-1": [536, 589], "kinetic_energy_percent": {"O": 58, "P": 38}}, {"branches": 6, "range_cm-1": [623, 659], "kinetic_energy_percent": {"O": 57, "P": 39}}, {"branches": 4, "range_cm-1": [866, 918], "kinetic_energy_percent": {"O": 78, "P": 22}}, {"branches": 1, "range_cm-1": [935, 958], "kinetic_energy_percent": {"O": 77, "P": 23}}, {"branches": 16, "range_cm-1": [1056, 1171], "kinetic_energy_percent": {"O": 76, "P": 24}}, {"branches": 2, "range_cm-1": [1212, 1254], "kinetic_energy_percent": {"O": 64, "P": 36}}, {"branches": 1, "range_cm-1": [1276, 1289], "kinetic_energy_percent": {"O": 66, "P": 34}}], "zero_point_energy_meV_per_atom": 94.6, "vibrational_free_energy_meV_per_atom": {"50 K": 94, "100 K": 93, "200 K": 85, "298 K": 72, "600 K": -1, "1000 K": -149}, "vibrational_entropy_J_per_K_mol_atoms": {"50 K": 1.2, "100 K": 4.2, "200 K": 10.6, "298 K": 16.2, "600 K": 29.4, "1000 K": 40.9}, "isochoric_heat_capacity_J_per_K_mol_atoms": {"50 K": 2.5, "100 K": 6.4, "200 K": 12.3, "298 K": 16.0, "600 K": 21.3, "1000 K": 23.4}, "isochoric_specific_heat_at_298_K_J_per_g_K": 0.489, "mean_on_site_force_constant_N_per_m": {"Sn": 473, "W": 790, "P": 1019, "O": 375}, "rms_displacement_along_one_axis_at_298_K_Å": {"Sn": 0.068, "W": 0.062, "P": 0.072, "O": 0.109}, "rms_displacement_along_one_axis_at_0_K_Å": {"Sn": 0.031, "W": 0.027, "P": 0.039, "O": 0.061}, "rms_displacement_by_axis_at_298_K_Å": {"Sn": {"c": 0.07, "perpendicular to c": 0.067}, "W": {"c": 0.064, "perpendicular to c": 0.061}, "P": {"c": 0.077, "perpendicular to c": 0.07}, "O": {"c": 0.116, "perpendicular to c": 0.106}}}, "structure": {"cell": {"a": 8.501, "c": 22.473}, "sites": [["Sn", "3a", 0, 0, 0], ["Sn", "3a", 0, 0, 0.2136], ["Sn", "3a", 0, 0, 0.5054], ["W", "3a", 0, 0, 0.7152], ["P", "9b", 0.0466, 0.3797, 0.2737], ["P", "9b", 0.0533, 0.6702, 0.7756], ["O", "9b", 0.0072, 0.8092, 0.0507], ["O", "9b", 0.026, 0.2052, 0.9491], ["O", "9b", 0.0723, 0.2211, 0.5568], ["O", "9b", 0.0873, 0.2262, 0.2645], ["O", "9b", 0.1528, 0.4825, 0.3319], ["O", "9b", 0.1555, 0.6709, 0.4309], ["O", "9b", 0.1772, 0.7284, 0.1207], ["O", "9b", 0.1879, 0.7442, 0.8269]], "relaxed_in": "r²SCAN", "starting_structure": "a calculated one from the Alexandria database"}, "ground_state": {"method": "r²SCAN", "program": "dft", "energy_above_hull_meV_per_atom": 5, "magnetic_order": "none"}, "notes_on_the_results": {"notes": ["The zone's boundary is listed only where a wave doubles the cell. The softest mode there has 58% of its kinetic energy on O, 23% on Sn and 13% on P. O moves furthest."]}, "run_times": {"this_property": ["r²SCAN single point, 307 runs: from 13 s (34 atoms, 4×4×4 k-mesh) to 2.0 min (68 atoms, 32 k-points) on 16 vCPUs, summing to 3.7 h.", "r²SCAN DFPT permittivity and Born charges with their ground state (34 atoms, 25 k-points, further k-points of its own for the field's response): 14 s on 16 vCPUs (AMD EPYC).", "phonopy, phonon spectrum and thermal properties from given force constants (34 atoms): 18 s on 4 vCPUs (AMD EPYC).", "phonopy, phonon density of states from given force constants (34 atoms): 9 s on 4 vCPUs (AMD EPYC).", "phonopy, phonon dispersion from given force constants (34 atoms): 2 s on 4 vCPUs (AMD EPYC).", "Together these used 60 vCPU-hours."]}}